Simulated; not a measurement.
{"formula": "CaSi", "space_group": "P2_12_12_1", "property": "band gap", "method": {"name": "HSE06, without phonons or spin–orbit coupling, but for the values that name the coupling", "program": "dft", "known_error": "In our tests on 27 semiconductors to which it gave under 1 eV, HSE06 missed the measured gap by 0.2 eV on average."}, "notes": ["HSE06's band edges were sought on its k-mesh, at points where the ground state's bands lie at or near their edges, and where its own levels pointed to a narrower gap. So a place that symmetry doesn't fix is usually taken from those bands, and is only rough.", "Coordinates of k are in the reciprocal axes of the conventional cell."], "values": {"band_gap_eV": 0.82, "gap_type": "indirect", "valence_top_at": "near k = (0, 0.29, 0)", "conduction_bottom_at": "zone-boundary point k = (0, 0, 0.5)", "least_direct_gap_eV": 1.01, "least_direct_gap_at": "near k = (0, 0.2, 0)", "band_gap_with_spin_orbit_eV": 0.82}, "structure": {"cell": {"a": 5.93, "b": 5.999, "c": 10.626}, "sites": [["Ca", "4a", 0.0994, 0.0969, 0.0681], ["Ca", "4a", 0.1654, 0.3459, 0.7197], ["Si", "4a", 0.0976, 0.5594, 0.969], ["Si", "4a", 0.1691, 0.1607, 0.3636]], "relaxed_in": "r²SCAN", "starting_structure": "a calculated one from the Alexandria database"}, "ground_state": {"method": "r²SCAN", "program": "dft", "energy_above_hull_meV_per_atom": 84, "band_gap_eV": 0.62, "magnetic_order": "none"}, "notes_on_the_results": {"notes": ["Spin–orbit coupling doesn't change the gap in r²SCAN on this structure, and so is taken not to change HSE06's.", "The remaining notes are on the crystal's structure and ground state.", "The crystal lies 84 meV per atom above another structure of this formula, a measured one (COD 1537395) in space group Cmcm."]}, "run_times": {"this_property": ["HSE06 single point with band energies (16 atoms, 75 k-points, bands at 10 k-points): 64 s on 32 vCPUs (Intel Xeon).", "r²SCAN+SOC single point with band energies (16 atoms, 48 k-points, with a search for the band edges over many further k-points): 1.8 min on 16 vCPUs (Intel Xeon).", "Together these used 63 vCPU-minutes.", "Of these, the runs added for a study of the band edges with spin–orbit coupling (methods run: r²SCAN+SOC) used 29 vCPU-minutes.", "A calculation may also rest on runs that weren't added for it."]}}